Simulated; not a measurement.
{"formula": "MgMo2O2(PO4)2", "space_group": "P1", "property": "orbital make-up of the electronic states", "method": {"name": "r²SCAN+U (U = 2.7 eV on Mo), with Löwdin's projections of the states", "program": "our DFT code", "known_error": "In our tests on eleven compounds of Cr to Ni, VASP's U, which acts on other orbitals than our DFT code's, gave the d states 1 to 9 points more of the valence edge, in one made the lowest empty state another band's, and moved the d states' centre up by up to 0.4 eV and the anion's p down by up to 0.6 in the five where those were compared, while another choice of orbitals often changes a share by 10 to 60% of itself."}, "notes": ["Our DFT code projects the states on free atoms' orbitals, made orthogonal by Löwdin's method, and our own script averages over energy, so counts and shares are approximate.", "A shell's centre is the mean energy of the middle 80% of its filled states, over all its element's atoms, and its marks are the means around their 10% and 90% points. Its count includes its share of the bonds, so a formally empty shell has one too.", "What a shell has below the lowest energy that is counted, as in the 2s bands of N, O and F, is left out, so its count can be short.", "Energies are from the valence-band top, and states are counted down to −12 eV. A shell may have gaps between its marks, so its centre is a mean and needn't be a level. Weight in a distant band can pull a mark far out, and the centre too.", "The U lowers the filled states of the shell that it acts on and raises the empty ones, so these figures depend on its size.", "The shares of the highest filled and the lowest empty state are means over any states that are degenerate with them. Those within 0.3 eV can differ, since a flatter band nearby can outweigh that state.", "The rest of the states lies in shells that aren't named, such as most elements' outer s, or in no orbital, as between the atoms. Most metals' empty p shells aren't projected on, so their neighbours' counts and shares take in part of that weight.", "The remaining notes are on the crystal's structure and ground state.", "The gap in r²SCAN+U may be too narrow, but a U on Mo or W can also open a gap in a crystal that is really a metal.", "r²SCAN+U can choose the wrong magnetic order, or give one to a crystal that really has none."], "caution": "The crystal's structure or ground state is in some doubt; see the notes after the results.", "values": {"filled_shells": {"Mo 4d": {"electrons_per_atom": 3.8, "centre_eV": -4.06, "lower_mark_eV": -7.7, "upper_mark_eV": -0.6}, "P 3p": {"electrons_per_atom": 1.0, "centre_eV": -7.06, "lower_mark_eV": -8.2, "upper_mark_eV": -4.1}, "O 2p": {"electrons_per_atom": 5.0, "centre_eV": -4.72, "lower_mark_eV": -8.0, "upper_mark_eV": -2.5}}, "shares_within_0.3_eV_of_the_valence_band_top_percent": {"Mo 4d": 58, "O 2p": 38, "P 3p": 1, "the rest": 4}, "shares_within_0.3_eV_of_the_conduction_band_bottom_percent": {"Mo 4d": 57, "O 2p": 37, "P 3p": 1, "the rest": 5}, "shares_of_the_highest_filled_state_percent": {"Mo 4d": 56, "O 2p": 40, "P 3p": 1, "the rest": 3}, "shares_of_the_lowest_empty_state_percent": {"Mo 4d": 56, "O 2p": 37, "P 3p": 1, "the rest": 5}}, "structure": {"cell": {"a": 5.309, "b": 5.491, "c": 7.296, "alpha": 108.14, "beta": 107.54, "gamma": 96.33}, "sites": [["Mg", "1a", 0, 0, 0], ["Mo", "1a", 0.7391, 0.3769, 0.7316], ["Mo", "1a", 0.7425, 0.4091, 0.2429], ["P", "1a", 0.072, 0.0204, 0.4823], ["P", "1a", 0.419, 0.7615, 0.9899], ["O", "1a", 0.0515, 0.725, 0.3742], ["O", "1a", 0.118, 0.6612, 0.8507], ["O", "1a", 0.3581, 0.1517, 0.6306], ["O", "1a", 0.4219, 0.0565, 0.0945], ["O", "1a", 0.4834, 0.6181, 0.1412], ["O", "1a", 0.6244, 0.7365, 0.8784], ["O", "1a", 0.6802, 0.4415, 0.4735], ["O", "1a", 0.8385, 0.3016, 1.0019], ["O", "1a", 0.8817, 0.0517, 0.6061], ["O", "1a", 0.9902, 0.1339, 0.3049]], "relaxed_in": "r²SCAN+U (U = 2.7 eV on Mo)", "starting_structure": "a calculated one from the Materials Project"}, "ground_state": {"method": "r²SCAN+U", "program": "our DFT code", "energy_above_hull_meV_per_atom": 38, "magnetic_order": "antiferromagnetic"}, "notes_on_the_results": {"notes": ["The remaining notes are on the crystal's structure and ground state.", "Started from a learned potential's guess instead, DFT relaxes the crystal into another form, with space group P1 and 12.37 Å³ per atom, which is 6 meV per atom lower, and which the energy above the hull doesn't count.", "The electrons with a U may settle in several states, and this is the lowest that a search found in this cell."]}, "run_times": {"this_property": ["Our DFT code, r²SCAN+U single point with density of states (30 atoms, 48 k-points, 567-point k-mesh for the density of states, spin-polarised): 3.7 min on 16 vCPUs (AMD EPYC)."]}}